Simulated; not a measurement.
{"formula": "Rb2Pu2ZrS6", "space_group": "C2/m", "property": "refractive index and optical absorption", "method": {"name": "r²SCAN+rVV10 by independent particles, moved to HSE06's gap, without excitons, local fields, phonons or spin–orbit coupling", "program": "dft", "known_error": "We have no test on magnets, and in our tests on 54 other crystals with direct gaps over 1.2 eV, it missed the refractive index measured below the gap by 3% on average."}, "notes": ["Spin–orbit coupling, which is left out, splits a partly filled f shell, and may change the gap and this spectrum markedly.", "The onsets share the error of HSE06's gap. We have no test on such magnets, and in our tests on four magnetic dioxides of actinides HSE06 missed the measured gap by 0.3 eV on average.", "The remaining notes are on the crystal's structure and ground state.", "A partly filled 5f shell has several states in r²SCAN, and a calculation can end in one that is up to 0.1 eV per atom above the lowest, with another gap and another ranking of the magnetic orders.", "r²SCAN puts the filled 5f levels of plutonium too high and the empty ones too low, so the real gap may be much wider than r²SCAN's.", "With spin–orbit coupling a gap in r²SCAN+rVV10 is usually too narrow, so it needn't be nearer the real one than the gap without.", "r²SCAN+rVV10 can choose the wrong magnetic order, or give one to a crystal that really has none."], "caution": "Some of these results are doubtful; see the notes after them.", "structure": {"cell": {"a": 6.972, "b": 11.867, "c": 8.056, "beta": 106.96}, "sites": [["Rb", "4g", 0, 0.1707, 0], ["Pu", "4h", 0, 0.3339, 0.5], ["Zr", "2c", 0, 0, 0.5], ["S", "4i", 0.2456, 0, 0.3125], ["S", "8j", 0.2208, 0.1565, 0.6882]], "relaxed_in": "r²SCAN+rVV10", "starting_structure": "a calculated one from the Alexandria database"}, "values": {"refractive_index_at_long_wavelengths": 2.26, "electronic_permittivity": 5.13, "refractive_index_at_589_nm": 2.48, "refractive_index_at_589_nm_by_polarisation": {"nearly perpendicular to the ab plane": 2.14, "at 23° from a": 2.58, "at 23° from b": 2.68}, "birefringence_at_long_wavelengths": 0.323, "birefringence_at_589_nm": 0.538, "abbe_number": null, "onset_of_direct_absorption_at_1_per_μm_eV": 2.31, "onset_above_band_gap_eV": 0.16, "onset_of_direct_absorption_at_10_per_μm_eV": 2.84, "direct_absorption_at_589_nm_per_μm": 0, "efficiency_of_an_ideal_solar_cell_0.5_μm_thick_by_direct_absorption_percent": 14.5}, "ground_state": {"method": "r²SCAN+rVV10", "program": "dft", "energy_above_hull_meV_per_atom": 11, "magnetic_order": "antiferromagnetic"}, "notes_on_the_results": {"notes": ["Every transition is moved up by 1.40 eV, which makes the least direct gap 2.28 eV, as in HSE06. The band gap in HSE06 is 2.15 eV, and without phonons nothing is absorbed between the two.", "The transition across r²SCAN+rVV10's least direct gap is forbidden or nearly so: its Kane energy 2|p|²/m is under 0.01 eV. The first transition at that point whose mean Kane energy is 1 eV or more lies 2.64 eV higher.", "Some polarisation reaches 1 per μm at 2.29 eV, and at 2.67 eV all of them do, a spread of 0.38 eV. The first polarisation lies at 33° from a and the last perpendicular to the ab plane, 76° apart.", "Up to 9 eV, the mean ε₂, smoothed by 0.1 eV, has peaks of 3.5 at 3.2 eV, 6.4 at 5.0 eV and 5.1 at 8.0 eV.", "The mean index rises by 0.1671 from 656 to 486 nm, for an Abbe number of 8.8, which doesn't count, since the crystal absorbs at or near those wavelengths.", "Sunlight (AM1.5G) offers 11.5 mA/cm² above the band gap of 2.15 eV, of which a film 500 nm thick on a mirror, with no reflection at its front, absorbs 8.5 by direct transitions. With only the radiative loss of a perfect absorber with that gap, a film's efficiency would be 14.5%. That is as uncertain as the absorption near the edge.", "The shift exceeds the gap that it corrects, so the strength of the absorption near the edge is uncertain. Where that absorption is strong, the index is uncertain too, even at long wavelengths. In a magnet one shift for all transitions is crude, and those within an ion's own shell, which colour many such crystals, are missing. Its magnetic order, with its orbitals, has less symmetry than the given structure, and so adds to any difference between polarisations. Domains, or warmth, would average that part out. With Pu, spin–orbit coupling could lower the edge by anything from almost nothing to about 1.2 eV, and no value from this spectrum is corrected for that. If p, d or f levels of Pu form a band edge, spin–orbit coupling mixes them, which can brighten a weak or forbidden transition, though not one that parity forbids, and can shrink the spread between polarisations. r²SCAN+rVV10 misplaces the f levels of Pu, so the transitions from or to them are unreliable.", "The remaining notes are on the crystal's structure and ground state.", "The ground state's moments on plutonium are the spins alone, without the orbital moments that spin–orbit coupling brings. The real moments on plutonium, and their order, may be quite different, or they may vanish.", "In its magnetic order, a distortion strains the crystal by up to 0.3%, which is averaged out in the structure that is given."]}, "run_times": {"this_property": ["HSE06 single point with band energies, 2 runs (22 atoms, 18 k-points, bands at 7 k-points, spin-polarised): 45 to 54 min each on 32 vCPUs.", "PBEsol+U single point, 2 runs (22 atoms, 6 k-points, spin-polarised): 15 s to 5.0 min each on 4 vCPUs.", "PBEsol+U search for the lowest filling of the orbitals (22 atoms, 6 k-points, spin-polarised, light settings): 7.5 min on 4 vCPUs (Intel Xeon).", "r²SCAN+rVV10 single point with independent-particle optics (22 atoms, 90 k-points, 171 empty bands, k·p interpolation between the k-points, spin-polarised): 59 min on 32 vCPUs (Intel Xeon).", "r²SCAN+rVV10 single point with independent-particle optics (22 atoms, 90 k-points, 1 k-point for the optics, 93 empty bands, spin-polarised): 24 min on 16 vCPUs (Intel Xeon).", "Together these used 91 vCPU-hours."]}}